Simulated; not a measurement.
{"formula": "La3AlO", "space_group": "Pm-3m", "property": "surface energy and work function", "of": {"face": "(1 0 0)", "terminations": ["La2O, with LaAl at 2.51 Å beneath it as cut", "LaAl, with La2O at 2.51 Å beneath it as cut"]}, "method": {"name": "r²SCAN+rVV10 on a slab", "program": "dft", "known_error": "In our r²SCAN tests, work functions were 0.2 eV too low on average and up to 0.7 (37 faces of 16 crystals), and five elements' mean surface energies within 21% of measurement; compounds' are untested."}, "notes": ["The surface stress is rough: in our test on one face of a metal, it went from 0.8 to 1.9 N/m with the mesh and the thickness.", "The cut breaks 15.9 La–Al (3.55 Å), 15.9 La–La (3.55 Å) and 4.0 La–O (2.51 Å) bonds per nm², for the two new faces together.", "The slab's two sides differ, so its energy and stress are their means, and any pair of numbers is in the order of the terminations.", "The slab is bare and stoichiometric. A learned potential (PET-OMat) chose its cut and starting positions, from which r²SCAN+rVV10 relaxed it, with its middle held. A reconstruction may have been missed, and no other thickness was tried."], "structure": {"cell": {"a": 5.018}, "sites": [["La", "3c", 0, 0.5, 0.5], ["Al", "1a", 0, 0, 0], ["O", "1b", 0.5, 0.5, 0.5]], "relaxed_in": "r²SCAN+rVV10", "starting_structure": "a calculated one from the Materials Project", "slab": {"atoms": 15, "thickness_A": 15.1, "surface_cell": {"a": 5.02, "b": 5.02, "gamma": 90.0}}}, "values": {"mean_surface_energy_J_per_m2": 1.05, "work_function_eV": [2.72, 2.57], "mean_tensile_surface_stress_averaged_over_directions_N_per_m": 1.2, "outer_atoms_move_out_from_slab_middle_A": [{"La": -0.01, "O": 0.05}, {"La": 0.03, "Al": -0.39}]}, "ground_state": {"method": "r²SCAN+rVV10", "program": "dft", "energy_above_hull_meV_per_atom": 0, "magnetic_order": "none"}, "run_times": {"this_property": ["The learned potential PET-OMat, first guess at the structure, which DFT may not use (5 atoms): 8 s on 4 vCPUs (AMD EPYC).", "The learned potential PET-OMat, screening and relaxations of candidate slabs, 3 runs (at most 96 atoms): from 39 s (1 face) to 2.1 min (7 faces) on 16 vCPUs, summing to 3.7 min.", "r²SCAN+rVV10 relaxation in a fixed cell (15 atoms, 64 k-points, cell with vacuum, 5 steps): 36 s on 4 vCPUs (AMD EPYC 9R45).", "r²SCAN+rVV10 relaxation in a fixed cell (40 atoms, 18 k-points, cell with vacuum, 5 steps): 44 s on 16 vCPUs (Intel Xeon 6975P-C).", "r²SCAN+rVV10 single point, 4 runs: from 17 s (5 atoms, 1,573 k-points) to 2.0 min (10 atoms, 920 k-points) on 4 vCPUs, summing to 3.8 min.", "r²SCAN+rVV10 single point (40 atoms, 40 k-points, cell with vacuum): 65 s on 16 vCPUs (AMD EPYC).", "r²SCAN+rVV10 relaxation in a fixed cell, 3 runs (cell with vacuum): from 27 s (20 atoms, 36 k-points, 4 steps) to 54 s (30 atoms, 24 k-points, 6 steps) on 16 vCPUs (AMD EPYC), summing to 1.9 min.", "r²SCAN+rVV10 single point, 3 runs (cell with vacuum): from 22 s (20 atoms, 64 k-points) to 50 s (30 atoms, 48 k-points) on 16 vCPUs (AMD EPYC), summing to 1.7 min.", "r²SCAN+rVV10 single point, 2 runs (5 atoms): 31 s (1,472 k-points) and 34 s (1,672 k-points) on 4 vCPUs (AMD EPYC).", "Together these used 2.8 vCPU-hours.", "These runs were for 5 cuts of its faces together."]}}